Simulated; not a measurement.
{"formula": "CuAlS2", "space_group": "I-42d", "property": "relaxed structure and ground state", "method": {"name": "optB88-vdW", "program": "VASP 6.6.1", "in_general": "The crystal is relaxed with density functional theory in VASP, a plane-wave PAW code, using optB88-vdW, a nonlocal van der Waals functional, with spin. DFT starts from a learned potential's guess (PET-MAD or PET-OMat) where that lies near the starting structure, and from the starting structure too where the guess goes far. A few collinear magnetic orders are tried wherever a moment survives, and the relaxation keeps the starting symmetry unless such an order lowers it. All this is at 0 K, for perfectly ordered crystals, without zero-point energy, spin–orbit coupling or a Hubbard U. VASP gives the energies, forces and stresses, and our own optimiser moves the atoms and the cell, with the stress corrected for the finite cutoff."}, "values": {"volume_Å3_per_atom": 18.75, "density_g_per_cm3": 3.42, "formation_energy_eV_per_atom": -0.944, "band_gap_eV": 1.73, "least_direct_gap_eV": 1.73, "magnetic_order": "none"}, "structure": {"cell": {"a": 5.336, "c": 10.538}, "sites": [["Cu", "4a", 0, 0, 0], ["Al", "4b", 0, 0, 0.5], ["S", "8d", 0.2581, 0.25, 0.125]], "relaxed_in": "optB88-vdW", "starting_structure": "a measured one from the Crystallography Open Database", "before_relaxation": {"space_group": "I-42d", "cell": {"a": 5.334, "c": 10.444}, "sites": [["Cu", "4a", 0, 0, 0], ["Al", "4b", 0, 0, 0.5], ["S", "8d", 0.268, 0.25, 0.125]]}}, "measured": ["Measured at an unlisted temperature: a = 5.334 Å and c = 10.444 Å (Brandt et al., Solid State Communications, 1973; COD 9009930). The relaxed volume is 1.0% larger. In the measured cell, the relaxed fractional coordinates put every atom within 0.06 Å of its measured place."], "notes_on_the_results": {"notes": ["Relaxed CuAlS₂: space group I-42d, 8 atoms in the primitive cell, 18.75 Å³ per atom, 3.42 g/cm³", "Neighbours: Cu has 4 S at 2.33 Å [CuS₄ tetrahedron]. Al has 4 S at 2.28 Å [AlS₄ tetrahedron]. S has 2 Al at 2.28 Å and 2 Cu at 2.33 Å. The shortest Cu–Cu distance is 3.75 Å, Cu–Al 3.75 Å and Al–Al 3.75 Å.", "Formation energy: −0.944 eV per atom, from fcc Cu (space group Fm-3m), fcc Al (space group Fm-3m) and orthorhombic S₈ (space group Fddd).", "Magnetism: no moments survive from a start with parallel spins.", "Band gap (optB88-vdW): 1.73 eV, direct, at Γ."]}, "run_times": {"this_calculation": ["VASP, optB88-vdW single point, 2 runs (8 atoms): 25 s (32 k-points, spin-polarised, light settings) and 35 s (147 k-points) on 16 vCPUs (Intel Xeon).", "The learned potential PET-OMat, finite-difference Hessian to precondition DFT's relaxation (8 atoms): 9 s on 4 vCPUs (AMD EPYC).", "VASP, optB88-vdW relaxation (8 atoms, 32 k-points, 3 steps): 37 s on 16 vCPUs (AMD EPYC).", "VASP, optB88-vdW single point with band energies (8 atoms, 75 k-points, bands at 64 k-points): 52 s on 16 vCPUs (Intel Xeon).", "Together these used 40 vCPU-minutes."]}}